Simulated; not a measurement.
{"formula": "Ba4As2S", "space_group": "I-42d", "property": "Seebeck coefficient against doping and temperature", "of": {"carriers": "holes"}, "method": {"name": "Boltzmann equation at a constant relaxation time, on HSE06's bands with spin–orbit coupling, as our own script fitted them to its levels and r²SCAN's", "program": "The DFT code and BoltzTraP2 26.3.1", "known_error": "In our only tests with gaps over 1 eV in r²SCAN, on three oxides and TiCoSb, whose gaps reach 2.2 eV, it fell short of all 14 measured coefficients, typically by a third."}, "notes": ["BoltzTraP2 interpolated the bands from 89 k-points that symmetry leaves distinct, and misses further points near the edges by about 2 meV.", "Each mass is that of one parabolic band with as many holes and the same conductivity or Seebeck coefficient.", "The values without an axis are for grains of all orientations side by side.", "While one sign of carrier conducts, the coefficient depends on how the relaxation time changes with energy, and not on its length. The second set of values has scattering in proportion to the density of states, which in doped crystals missed measurements by more, nearly always falling short, and sometimes had the wrong sign.", "The highest power factor is sought among the dopings of 10¹⁷ to 10²¹ per cm³ that give the coefficient the carriers' own sign, and leave the Fermi level within 0.5 eV of the gap.", "Doping only moves the Fermi level in the static crystal's bands, which is crude at 10²¹ per cm³. Phonon drag and polarons are left out, and whether the crystal can be so doped or so heated isn't calculated.", "The remaining notes are on the crystal's structure and ground state.", "The gap in r²SCAN+rVV10 is typically 20 to 30% too narrow, by our tests."], "caution": "Some of these results are doubtful; see the notes after them.", "structure": {"cell": {"a": 9.819, "c": 9.806}, "sites": [["Ba", "16e", 0.0692, 0.1837, 0.3083], ["As", "8d", 0.3729, 0.25, 0.125], ["S", "4a", 0, 0, 0]], "relaxed_in": "r²SCAN+rVV10", "starting_structure": "a guess, made by putting other elements into another crystal's structure, and relaxing or resizing it with learned potentials"}, "values": {"net_doping_per_cm3": [1e+18, 1e+19, 1e+20, 1e+21], "seebeck_coefficient_microvolt_per_K": {"300 K": [542, 352, 186, 39], "600 K": [651, 453, 260, 79], "900 K": [699, 501, 304, 114]}, "seebeck_coefficient_with_scattering_by_density_of_states_microvolt_per_K": {"300 K": [383, 196, 73, -10], "600 K": [539, 343, 163, 21], "900 K": [616, 418, 226, 55]}, "seebeck_coefficient_by_axis_microvolt_per_K": {"a": {"300 K": [537, 348, 186, 42], "600 K": [653, 455, 262, 84], "900 K": [703, 504, 308, 120]}, "c": {"300 K": [554, 361, 187, 33], "600 K": [648, 450, 254, 68], "900 K": [690, 492, 294, 101]}}, "conductivity_over_relaxation_time_1e18_per_ohm_m_s": {"300 K": [0.034, 0.33, 3.0, 19], "600 K": [0.022, 0.22, 2.1, 14], "900 K": [0.015, 0.15, 1.4, 10]}, "conductivity_over_relaxation_time_by_axis_1e18_per_ohm_m_s": {"a": {"300 K": [0.036, 0.35, 3.0, 19], "600 K": [0.023, 0.23, 2.2, 14], "900 K": [0.016, 0.16, 1.5, 11]}, "c": {"300 K": [0.032, 0.31, 2.9, 17], "600 K": [0.021, 0.21, 2.0, 12], "900 K": [0.014, 0.14, 1.3, 9.1]}}, "undoped_seebeck_coefficient_microvolt_per_K": {"900 K": -390}, "undoped_seebeck_coefficient_with_scattering_by_density_of_states_microvolt_per_K": {"900 K": -649}, "undoped_seebeck_coefficient_by_axis_microvolt_per_K": {"a": {"900 K": -324}, "c": {"900 K": -504}}, "undoped_conductivity_over_relaxation_time_1e18_per_ohm_m_s": {"900 K": 0.00017}, "undoped_conductivity_over_relaxation_time_by_axis_1e18_per_ohm_m_s": {"a": {"900 K": 0.00016}, "c": {"900 K": 0.00019}}, "undoped_carriers_of_each_sign_per_cm3": {"900 K": 3700000000000000.0}, "fermi_level_below_the_valence_band_top_eV": {"300 K": [-0.08, -0.02, 0.05, 0.18], "600 K": [-0.25, -0.13, -0.01, 0.15], "900 K": [-0.46, -0.28, -0.09, 0.11]}, "conductivity_mass_in_electron_masses": {"300 K": [0.82, 0.84, 0.94, 1.5], "600 K": [1.3, 1.3, 1.3, 2.1], "900 K": [1.9, 1.9, 2.0, 2.7]}, "seebeck_mass_in_electron_masses": {"300 K": [1.5, 1.5, 1.8, 1.3], "600 K": [1.7, 1.7, 1.7, 1.4], "900 K": [1.6, 1.6, 1.6, 1.4]}, "highest_power_factor_over_relaxation_time_1e10_W_per_m_K2_s": {"300 K": 11, "600 K": 17, "900 K": 18}, "doping_at_that_power_factor_per_cm3": {"300 K": 2e+20, "600 K": 3e+20, "900 K": 4e+20}, "seebeck_coefficient_at_that_power_factor_microvolt_per_K": {"300 K": 150, "600 K": 182, "900 K": 191}, "gap_of_these_bands_eV": 1.71}, "ground_state": {"method": "r²SCAN+rVV10", "program": "dft", "energy_above_hull_meV_per_atom": 0, "magnetic_order": "none"}, "notes_on_the_results": {"notes": ["The bands are r²SCAN's, corrected by a fit to HSE06's own levels at 34 k-points. Near the edges the fit misses a point that is left out of it by about 4 meV, on average.", "The bands have a gap of 1.71 eV, against a gap of 1.40 eV in r²SCAN with spin–orbit coupling.", "Within 0.3 eV of their top, the valence bands have maxima at Γ (one valley), at Γ (one valley, 0.10 eV lower) and at the zone-boundary point k = (0.5, 0.5, 0) (2 valleys, in one spin–orbit branch, 0.29 eV lower). Here k is in the reciprocal axes of the conventional cell. Valleys with a barrier of under 15 meV between them count as one. Where the coupling parts the spins, a valley that is named for a point may lie beside it.", "The undoped values hang on the gap, and the coefficient above all on the assumption that electrons and holes have the same relaxation time. At 900 K they hold only for a perfect crystal, since a real one's defects can outnumber so few carriers. At 900 K the coefficient can be tens of μV/K off, since the sums count no state over 18 kT from the Fermi level. At 300 and 600 K the gap is too wide for the sums to give them."]}, "run_times": {"this_property": ["r²SCAN single point, 2 runs (14 atoms): 18 s (3×3×3 k-mesh) and 38 s (5×5×5 k-mesh) on 4 vCPUs (AMD EPYC).", "r²SCAN single point with band energies (14 atoms, 3×3×3 k-mesh, bands at 38 k-points): 15 s on 16 vCPUs (AMD EPYC).", "r²SCAN single point with band energies (14 atoms, 3×3×3 k-mesh, bands at 12 k-points): 21 s on 4 vCPUs (AMD EPYC).", "r²SCAN+SOC single point with band energies, 5 runs (14 atoms, 3×3×3 k-mesh): from 15 s (bands at 4 k-points) to 67 s (bands at 66 k-points) on 16 vCPUs (AMD EPYC), summing to 2.7 min.", "Gaussian-process model of a hybrid's correction to the bands, 3 runs: 1 to 2 s each on 4 vCPUs (Intel Xeon), summing to 4 s.", "HSE06+SOC single point with band energies, 2 runs (14 atoms, 2×2×2 k-mesh, light settings): 2.4 min (bands at 12 k-points) and 3.4 min (bands at 18 k-points) on 32 vCPUs (AMD EPYC).", "BoltzTraP2, band interpolation and Boltzmann transport (14 atoms, 32 bands, 89 irreducible k-points): 6 s on 4 vCPUs (Intel Xeon).", "BoltzTraP2, band interpolation and search for valleys (14 atoms, 32 bands, 89 irreducible k-points): 2 s on 4 vCPUs (Intel Xeon).", "Together these used 4.0 vCPU-hours."]}}